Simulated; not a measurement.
{"formula": "BaMn3(CO3)4", "space_group": "R32", "property": "orbital make-up of the electronic states", "method": {"name": "r²SCAN+U (U = 1.7 eV on Mn), with Löwdin's projections of the states", "program": "our DFT code", "known_error": "In our tests on eleven compounds of Cr to Ni, VASP's U, which acts on other orbitals than our DFT code's, gave the d states 1 to 9 points more of the valence edge, in one made the lowest empty state another band's, and moved the d states' centre up by up to 0.4 eV and the anion's p down by up to 0.6 in the five where those were compared, while another choice of orbitals often changes a share by 10 to 60% of itself."}, "notes": ["Our DFT code projects the states on free atoms' orbitals, made orthogonal by Löwdin's method, and our own script averages over energy, so counts and shares are approximate.", "A shell's centre is the mean energy of the middle 80% of its filled states, over all its element's atoms, and its marks are the means around their 10% and 90% points. Its count includes its share of the bonds, so a formally empty shell has one too.", "What a shell has below the lowest energy that is counted, as in the 2s bands of N, O and F, is left out, so its count can be short.", "Energies are from the valence-band top, and states are counted down to −12 eV, or −17 for Ba 5p. A shell may have gaps between its marks, so its centre is a mean and needn't be a level. Weight in a distant band can pull a mark far out, and the centre too.", "The U lowers the filled states of the shell that it acts on and raises the empty ones, so these figures depend on its size.", "The shares of the highest filled and the lowest empty state are means over any states that are degenerate with them. Those within 0.3 eV can differ, since a flatter band nearby can outweigh that state.", "The rest of the states lies in shells that aren't named, such as most elements' outer s, or in no orbital, as between the atoms. Most metals' empty p shells aren't projected on, so their neighbours' counts and shares take in part of that weight.", "The empty d shell of Ba is projected on for the shares, and not for the counts.", "The d shell of Ba is wide enough to take in part of the neighbours' states, so its weight in the filled states can be too high.", "These states are calculated without spin–orbit coupling, which would split Ba 5p.", "The remaining notes are on the crystal's structure and ground state.", "In our tests on oxides of divalent Mn or Ni, the gap in r²SCAN with a U was mostly too narrow, by up to 1.8 eV.", "r²SCAN+U can choose the wrong magnetic order, or give one to a crystal that really has none."], "values": {"filled_shells": {"Ba 5p": {"electrons_per_atom": 5.9, "centre_eV": -11.43, "lower_mark_eV": -11.6, "upper_mark_eV": -8.5}, "Mn 3d": {"electrons_per_atom": 5.2, "centre_eV": -2.29, "lower_mark_eV": -4.8, "upper_mark_eV": -0.5}, "C 2p": {"electrons_per_atom": 1.4, "centre_eV": -7.09, "lower_mark_eV": -8.0, "upper_mark_eV": -5.8}, "O 2p": {"electrons_per_atom": 4.9, "centre_eV": -4.31, "lower_mark_eV": -8.5, "upper_mark_eV": -1.4}}, "shares_within_0.3_eV_of_the_valence_band_top_percent": {"O 2p": 51, "Mn 3d": 45, "C 2p": 1, "the rest": 3}, "shares_within_0.3_eV_of_the_conduction_band_bottom_percent": {"Mn 3d": 37, "C 2p": 31, "O 2p": 16, "Ba 5d": 3, "the rest": 13}, "shares_of_the_highest_filled_state_percent": {"O 2p": 59, "Mn 3d": 38, "C 2p": 1, "the rest": 2}, "shares_of_the_lowest_empty_state_percent": {"Mn 3d": 34, "C 2p": 31, "O 2p": 13, "Ba 5d": 3, "the rest": 19}}, "structure": {"cell": {"a": 9.888, "c": 8.388}, "sites": [["Ba", "3a", 0, 0, 0], ["Mn", "9d", 0.5433, 0, 0], ["C", "3b", 0, 0, 0.5], ["C", "9e", 0.4539, 0, 0.5], ["O", "9e", 0.5857, 0, 0.5], ["O", "9e", 0.8693, 0, 0.5], ["O", "18f", 0.0059, 0.2116, 0.1933]], "relaxed_in": "r²SCAN+U (U = 1.7 eV on Mn)", "starting_structure": "a calculated one from the Alexandria database"}, "ground_state": {"method": "r²SCAN+U", "program": "our DFT code", "energy_above_hull_meV_per_atom": 34, "magnetic_order": "antiferromagnetic"}, "notes_on_the_results": {"notes": ["The highest energy at which Ba 5p holds most of the states is −11.28 eV, and the next band begins 1.10 eV above that."]}, "run_times": {"this_property": ["Our DFT code, r²SCAN+U single point with density of states, 2 runs (40 atoms, 60 k-points, 480-point k-mesh for the density of states, spin-polarised): 7.7 to 7.8 min each on 16 vCPUs (AMD EPYC).", "Of these, the runs added for the analysis of the shells (methods run: r²SCAN+U) used 2.0 vCPU-hours.", "Of these, the runs added for the analysis of the band edges (methods run: r²SCAN+U) used 2.1 vCPU-hours.", "A calculation may also rest on runs that weren't added for it."]}}